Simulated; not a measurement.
{"formula": "CsAl(SO4)2", "space_group": "P-3m1", "property": "orbital make-up of the electronic states", "method": {"name": "r²SCAN, with Löwdin's projections of the states", "program": "our DFT code", "known_error": "In our tests on 61 crystals, our DFT code and VASP agreed within 0.05 eV on a centre and 1 point on a share nine times in ten, but another choice of orbitals often changes a share by 10 to 60% of itself, and typically moves a centre by 0.1 eV, or by 0.3 for an early metal's d and 0.7 for a metal's p."}, "notes": ["Our DFT code projects the states on free atoms' orbitals, made orthogonal by Löwdin's method, and our own script averages over energy, so counts and shares are approximate.", "A shell's centre is the mean energy of the middle 80% of its filled states, over all its element's atoms, and its marks are the means around their 10% and 90% points. Its count includes its share of the bonds, so a formally empty shell has one too.", "Energies are from the valence-band top, and states are counted down to −12 eV, or −17 for Cs 5p. A shell may have gaps between its marks, so its centre is a mean and needn't be a level. Weight in a distant band can pull a mark far out, and the centre too.", "The shares of the highest filled and the lowest empty state are means over any states that are degenerate with them. Those within 0.3 eV can differ, since a flatter band nearby can outweigh that state.", "The empty d shell of Cs isn't projected on, so the other atoms' shares take in part of that weight.", "These states are calculated without spin–orbit coupling, which would split Cs 5p.", "The remaining notes are on the crystal's structure and ground state.", "The gap in r²SCAN is typically 20 to 30% too narrow, by our tests."], "caution": "Some of these results are doubtful; see the notes after them.", "structure": {"cell": {"a": 5.01, "c": 8.535}, "sites": [["Cs", "1a", 0, 0, 0], ["Al", "1b", 0, 0, 0.5], ["S", "2d", "1/3", "2/3", 0.3111], ["O", "2d", "1/3", "2/3", 0.1412], ["O", "6i", 0.1731, 0.8269, 0.3687]], "relaxed_in": "r²SCAN", "starting_structure": "a calculated one from the Materials Cloud three-dimensional crystals database, as copied in the data set Massive Atomic Diversity"}, "values": {"filled_shells": {"Cs 5p": {"electrons_per_atom": 6.0, "centre_eV": -5.44, "lower_mark_eV": -6.0, "upper_mark_eV": -4.2}, "Al 3p": {"electrons_per_atom": 0.8, "centre_eV": -7.42, "lower_mark_eV": -10.0, "upper_mark_eV": -3.0}, "S 3p": {"electrons_per_atom": 1.2, "centre_eV": -6.47, "lower_mark_eV": -8.4, "upper_mark_eV": -3.1}, "O 2p": {"electrons_per_atom": 5.0, "centre_eV": -3.1, "lower_mark_eV": -7.9, "upper_mark_eV": -0.4}}, "shares_within_0.3_eV_of_the_valence_band_top_percent": {"O 2p": 99, "the rest": 1}, "shares_within_0.3_eV_of_the_conduction_band_bottom_percent": {"O 2p": 3, "Al 3p": 1, "the rest": 96}, "shares_of_the_highest_filled_state_percent": {"O 2p": 100}, "shares_of_the_lowest_empty_state_percent": {"O 2p": 2, "the rest": 98}}, "ground_state": {"method": "r²SCAN", "program": "our DFT code", "energy_above_hull_meV_per_atom": 31, "magnetic_order": "none"}, "notes_on_the_results": {"notes": ["What a shell has below the lowest energy that is counted, as in the 2s bands of N, O and F, is left out, so its count can be short. That limit may run through a band here, so the marks and centres of Al 3p may depend on it.", "The highest energy at which Cs 5p holds most of the states is −5.07 eV, and the next band begins 1.05 eV above that.", "The rest of the states lies in shells that aren't named, such as most elements' outer s, or in no orbital, as between the atoms. At the conduction-band bottom it is so large that the named shells are a poor description. Most metals' empty p shells aren't projected on, so their neighbours' counts and shares take in part of that weight.", "The remaining notes are on the crystal's structure and ground state.", "The crystal lies 31 meV per atom above another structure of this formula, one from OQMD in space group P-3."]}, "run_times": {"this_property": ["Our DFT code, r²SCAN single point with density of states (12 atoms, 108 k-points, 1,183-point k-mesh for the density of states): 7 s on 16 vCPUs (AMD EPYC)."]}}